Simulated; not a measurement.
{"formula": "ZrGeTe3Se", "space_group": "Cmc2_1", "property": "one free layer's structure and bands, and the energy to peel it off the crystal", "method": {"name": "r²SCAN+rVV10, with HSE06 for the gap that is marked so", "program": "dft", "known_error": "In our tests its exfoliation energies lay within the wide scatter of measurements for three crystals and 35% under the one measurement for a fourth, the gaps of 11 monolayers were on average a fifth narrower than tunnelling spectra give on a substrate (which itself narrows them), and the ionisation energies of three dichalcogenides were within 0.15 eV of the usual values on a substrate, so that with the narrow gaps their affinities came out 0.4 to 0.6 eV too large, while wide-gap BN's ionisation energy was 1.5 eV too small. Those tests were all without HSE06."}, "notes": ["X lies along the layer's a, and Y along its b.", "The layer's other figures leave out spin–orbit coupling.", "The shortest contact between the crystal's layers is Te–Te.", "The layer was relaxed with about 14 Å of vacuum between its images, keeping its symmetry, and wasn't tested for distortions or unstable vibrations. Its cell is converged to about 0.3% by its stress, with any steps made between relaxations in fixed cells.", "The space group and the ground state are the bulk crystal's, as are the sizes of the errors in the later notes, though their warnings about the method hold for the layer too."], "caution": "Some of these results are doubtful; see the notes after them.", "structure": {"free_layer": {"layer_group_in_its_standard_setting": "pm2_1n", "cell": {"a": 3.918, "b": 10.974, "gamma": 90.0}, "columns": ["element", "x", "y", "height_Å"], "atoms": [["Zr", 0.5, 0.5172, -1.483], ["Zr", 0.0, 0.0172, 1.483], ["Ge", 0.0, 0.2196, -0.314], ["Ge", 0.5, 0.7196, 0.314], ["Te", 0.0, 0.4768, -3.646], ["Te", 0.0, 0.7016, -2.485], ["Te", 0.5, 0.9488, -0.598], ["Te", 0.0, 0.4488, 0.598], ["Te", 0.5, 0.2016, 2.485], ["Te", 0.5, 0.9768, 3.646], ["Se", 0.5, 0.2572, -1.856], ["Se", 0.0, 0.7572, 1.856]], "relaxed_in": "r²SCAN+rVV10"}, "bulk_crystal": {"cell": {"a": 3.932, "b": 15.661, "c": 10.97}, "sites": [["Zr", "4a", 0, 0.1539, 0], ["Ge", "4a", 0, 0.2729, 0.2005], ["Te", "4a", 0, 0.2144, 0.4307], ["Te", "4a", 0, 0.4028, 0.6883], ["Te", "4a", 0, 0.4863, 0.4692], ["Se", "4a", 0, 0.129, 0.7401]], "relaxed_in": "r²SCAN+rVV10", "starting_structure": "a calculated one from the Open Quantum Materials Database"}}, "values": {"exfoliation_energy_meV_per_Å2": 23.6, "exfoliation_energy_meV_per_atom": 85, "layer_band_gap_eV": 0.78, "layer_gap_is_direct": null, "layer_least_direct_gap_eV": 0.86, "layer_least_direct_gap_at": "a point 0.6 of the way from Γ to Y", "layer_band_gap_hse06_eV": 1.14, "layer_band_gap_with_spin_orbit_eV": 0.68, "layer_ionisation_energy_eV": 4.92, "layer_electron_affinity_eV": 4.14, "layer_magnetic_order": "none", "layer_thickness_between_outermost_nuclei_Å": 7.29, "layer_strain_when_freed_percent": {"least": -0.3, "greatest": 0.0}, "layer_spacing_in_the_crystal_Å": 7.83, "shortest_contact_between_layers_Å": 3.54}, "ground_state": {"method": "r²SCAN+rVV10", "program": "dft", "energy_above_hull_meV_per_atom": 39, "magnetic_order": "none"}, "notes_on_the_results": {"notes": ["The layer's gap comes out indirect, with its valence top at Γ and its conduction bottom at a point 0.9 of the way from Γ to Y, but by under 0.1 eV, too little for the method to settle.", "In HSE06, by the DFT code, at the same positions and without spin–orbit coupling, the layer's gap is 1.14 eV, direct or nearly so. The crystal's gap in HSE06 is 0.62 eV.", "In the DFT code's r²SCAN+rVV10, the layer's gap is 0.68 eV with spin–orbit coupling and 0.78 eV without.", "The remaining notes are on the crystal's structure and ground state.", "In r²SCAN+rVV10, a gap as narrow as this crystal's is often half the real one, or less."]}, "run_times": {"this_property": ["r²SCAN+rVV10 single point, 8 runs (12 atoms): from 23 s (16 k-points, cell with vacuum) to 39 s (120 k-points) on 4 vCPUs, summing to 4.2 min.", "r²SCAN+rVV10 single point, 4 runs (12 atoms, 120 k-points): 7 to 15 s each on 16 vCPUs, summing to 46 s.", "r²SCAN+rVV10 relaxation in a fixed cell, 4 runs (12 atoms, 24 k-points, cell with vacuum): from 11 s (6 steps) to 25 s (5 steps) on 16 vCPUs, summing to 75 s.", "r²SCAN+rVV10 single point with band energies, 4 runs (12 atoms, 24 k-points, cell with vacuum): from 15 s (bands at 20 k-points) to 48 s (bands at 58 k-points) on 16 vCPUs (AMD EPYC), summing to 1.9 min.", "r²SCAN+rVV10 single point with band energies, 2 runs (12 atoms, 24 k-points, bands at 7 k-points, cell with vacuum): 42 to 43 s each on 4 vCPUs (AMD EPYC).", "HSE06 single point with band energies (12 atoms, 6 k-points, bands at 4 k-points, cell with vacuum): 24 s on 32 vCPUs (AMD EPYC).", "HSE06 single point with band energies (12 atoms, 81 k-points, bands at 2 k-points): 52 s on 16 vCPUs (AMD EPYC).", "r²SCAN+rVV10+SOC single point with band energies, 2 runs (12 atoms, 16 k-points, cell with vacuum): 38 s (bands at 16 k-points) and 38 s (with a search for the band edges over many further k-points) on 16 vCPUs (AMD EPYC).", "Together these used 2.2 vCPU-hours."]}}